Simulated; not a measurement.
{"formula": "CuTaNbTe4", "space_group": "Pm", "property": "optical response and colour of a metal", "method": {"name": "r²SCAN", "program": "dft", "known_error": "In our tests on 21 metals, its reflectance near 633 nm missed the measured one by 4 percentage points in the median, but by 19 to 28 in copper, TiN and AuAl₂, and in an earlier test by 38 in VN."}, "notes": ["The spectrum is that of independent particles, without local fields or spin–orbit coupling. The free electrons' damping isn't calculated, but taken as 0.1 eV. The transitions between bands are smeared by 0.1 eV, and their lifetimes, which would smooth peaks and dips, are left out.", "A reflectance is a flat surface's at normal incidence, and the colour is that of its mirror reflection in daylight. They and ε are means over polarisations. The film is free-standing and has that mean ε, and the sunlight is AM1.5G. The sphere is far smaller than the wavelength, and a value for a range is a mean over photon energy. The dip is the lowest clear local minimum from 390 to 750 nm, and its place is only rough.", "The lowest plasmon is taken as the first energy at which ε₁ rises through zero with an ε₂ under 2, or under 5 if that zero is sharp. The strongest peak of energy loss can lie far higher. Over 8 eV ε₁ often grazes zero, so the plasmon can be many eV wide, and another zero could have counted. Its energy hasn't been tested against measurement."], "structure": {"cell": {"a": 6.738, "b": 3.692, "c": 7.333, "beta": 107.55}, "sites": [["Cu", "1a", 0, 0, 0], ["Ta", "1a", 0.2172, 0, 0.4216], ["Nb", "1b", 0.5811, 0.5, 0.4104], ["Te", "1a", 0.4006, 0, 0.128], ["Te", "1a", 0.8968, 0, 0.6323], ["Te", "1b", 0.4044, 0.5, 0.7012], ["Te", "1b", 0.9027, 0.5, 0.2085]], "relaxed_in": "r²SCAN", "starting_structure": "a calculated one, made by putting other elements into a structure from the Materials Project or the Crystallography Open Database and relaxing it with the learned potential PET-OMat"}, "values": {"unscreened_plasma_energy_of_free_electrons_eV": 2.16, "least_unscreened_plasma_energy_over_polarisations_eV": 1.34, "polarisation_of_plasmon_and_onset": "in the direction in which the crystal conducts best", "lowest_plasmon_eV": 18.15, "interband_onset_eV": null, "reflectance_percent": {"450 nm": 38, "550 nm": 35, "633 nm": 34, "650 nm": 33}, "permittivity_at_633_nm": {"ε1": 9.7, "ε2": 7.1}, "dip_in_reflectance": {"wavelength_nm": 720, "reflectance_percent": 32}, "interband_ε2": {"0.5 eV": 24, "0.75 eV": 20, "1 eV": 19, "1.25 eV": 11, "1.5 eV": 7.1, "2 eV": 7.1, "3 eV": 11, "5 eV": 11}, "colour_CIELAB": {"L*": 66, "a*": 0, "b*": -4, "C*": 4}, "sunlight_absorbed_by_an_opaque_piece_percent": 60, "daylight_through_a_10_nm_film_percent": 41, "width_of_hyperbolic_range_eV": 0.0, "absorption_of_a_small_sphere_in_water_um2_per_um3": {"400 to 700 nm": 9.6, "700 to 1350 nm": 7.2}, "mean_interband_ε2_from_800_to_2500_nm": 16}, "ground_state": {"method": "r²SCAN", "program": "dft", "energy_above_hull_meV_per_atom": 42, "magnetic_order": "none"}, "notes_on_the_results": {"notes": ["The free electrons' plasma energy is 2.16 eV (3.1 along b, 1.7 at 7° from a and 1.3 nearly perpendicular to the ab plane). The plasmon is given for light polarised in the direction in which the crystal conducts best. That polarisation's ε₁ first rises through zero at 1.59 eV, but with an ε₂ of 7.0 that is too damped to count as a plasmon. The lowest zero that is sharp, or has little loss, is the plasmon at 18.15 eV.", "Up to 8 eV, the mean ε₂ of the transitions between bands has a local peak of 14 at 4.2 eV. For light polarised in the direction in which the crystal conducts best, the ε₂ of the transitions between bands is already over 1 at 0.3 eV, the lowest energy that is looked at, so no onset is given. A clear window, in which it stays under 1 just above the plasmon, is looked for only where the plasmon lies under 5 eV.", "At 633 nm, depending on the polarisation, the reflectance runs from 32 to 37%, a contrast of 5 points.", "Between 0.5 and 5 eV, a small sphere of it in water absorbs with its most prominent peak at 1.53 eV, where its cross-section for each volume is 10 μm² per μm³ and ε is −1.8 + 7.5i for the polarisation that absorbs most. By 5 eV that cross-section has risen further, to 42. The sphere's plasmon needs ε₁ near −3.5 and a small ε₂.", "From 0.32 eV to 1.59 eV, ε₁ is negative for one polarisation and positive for another, and that is the widest of several such stretches. But to count as hyperbolic it has to be larger in size than ε₂ in both, and no such range is 0.05 eV wide. Within that stretch it comes nearest at 1.28 eV, where ε is −9.9 + 14i along b and 10 + 8.6i nearly perpendicular to the bc plane."]}, "run_times": {"this_property": ["r²SCAN single point with independent-particle optics (7 atoms, 336 k-points, 168-point k-mesh for the optics, 114 bands, k·p interpolation between the k-points): 1.7 min on 4 vCPUs (AMD EPYC)."]}}